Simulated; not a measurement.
{"formula": "PbO", "space_group": "Pbcm", "property": "a calculation that gave no result", "of": {"calculation": "a search for hops corrected by DFT", "settings": {"ion": "O", "by": "vacancy", "directions": 1}}, "method": {"name": "a search for hops corrected by DFT, for the crystal as relaxed in r²SCAN+rVV10", "program": "UPET 0.3.1, and the DFT code"}, "notes": ["The remaining notes are on the crystal's structure and ground state.", "The gap in r²SCAN+rVV10 is typically 20 to 30% too narrow, by our tests.", "With spin–orbit coupling a gap in r²SCAN+rVV10 is usually too narrow, so it needn't be nearer the real one than the gap without."], "structure": {"cell": {"a": 5.93, "b": 5.509, "c": 4.706}, "sites": [["Pb", "4d", 0.2298, 0.0109, 0.25], ["O", "4d", 0.1329, 0.407, 0.25]], "relaxed_in": "r²SCAN+rVV10", "starting_structure": "a measured one from the Crystallography Open Database"}, "ground_state": {"method": "r²SCAN+rVV10", "program": "dft", "energy_above_hull_meV_per_atom": 0, "magnetic_order": "none"}, "notes_on_the_results": {"notes": ["No barrier is given for O by vacancies, since DFT didn't settle the saddle in 10 steps from the learned potential's structure. The search ran in the learned potential PET-MAD, in a supercell of 64 atoms that repeats every 11.1 Å, with the crystal's lattice held. The vacancy is made by removing O²⁻, against a uniform background charge. Energies are counted from the vacancy's lowest form, and the potential's values, in the same supercell, are in brackets. Those values and all of the potential's other figures below come from structures that the potential relaxed and DFT didn't. The hop calculated in r²SCAN+rVV10 is one of 2.92 Å in the bc plane, with its saddle at 2.82 eV (0.16). DFT's steps broke off before they had settled the saddle at 2.82 eV, so that energy is only the last step's, and is no result. The potential's own energies, on structures that it relaxed and DFT didn't, give 0.16 eV in this supercell. Taken as they stand, DFT's give a path along c at 2.82 eV. That figure comes from a run that broke down, so it is no result. The potential's own figures are also in doubt, since the top of a hop that may decide the barrier changes from 0.16 to 0.40 eV between supercells of 64 and 256 atoms. Within one search, any second potential only recalculates the energies, with no atom moved, and its figures aren't given here."]}, "run_times": {"this_calculation": ["The learned potential PET-MAD, relaxations and nudged elastic bands for a vacancy's hops, then single points of the smaller cell in PET-OMat (63 atoms, at least 6 paths, minima and saddles relaxed again with 255 atoms): 10 min on 16 vCPUs (AMD EPYC).", "The learned potential PET-MAD, finite-difference Hessian to precondition DFT's steps, 2 runs (63 atoms): 55 to 56 s each on 4 vCPUs (AMD EPYC).", "r²SCAN+rVV10 single point, 13 runs (63 atoms, 1 k-point, charged cell): 22 to 31 s each on 4 vCPUs (AMD EPYC), summing to 5.8 min.", "Together these used 3.2 vCPU-hours."]}}